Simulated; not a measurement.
{"formula": "RbGaZrCl6", "space_group": "P-31c", "property": "orbital make-up of the electronic states", "method": {"name": "r²SCAN+rVV10, with Löwdin's projections of the states", "program": "our DFT code", "known_error": "In our tests on 61 crystals, our DFT code and VASP agreed within 0.05 eV on a centre and 1 point on a share nine times in ten, but another choice of orbitals often changes a share by 10 to 60% of itself, and typically moves a centre by 0.1 eV, or by 0.3 for an early metal's d and 0.7 for a metal's p."}, "notes": ["Our DFT code projects the states on free atoms' orbitals, made orthogonal by Löwdin's method, and our own script averages over energy, so counts and shares are approximate.", "A shell's centre is the mean energy of the middle 80% of its filled states, over all its element's atoms, and its marks are the means around their 10% and 90% points. Its count includes its share of the bonds, so a formally empty shell has one too.", "Energies are from the valence-band top, and states are counted down to −17 eV. A shell may have gaps between its marks, so its centre is a mean and needn't be a level. Weight in a distant band can pull a mark far out, and the centre too.", "The shares of the highest filled and the lowest empty state are means over any states that are degenerate with them. Those within 0.3 eV can differ, since a flatter band nearby can outweigh that state.", "The rest of the states lies in shells that aren't named, such as most elements' outer s, or in no orbital, as between the atoms. Most metals' empty p shells aren't projected on, so their neighbours' counts and shares take in part of that weight.", "These states are calculated without spin–orbit coupling, which would split Rb 4p.", "The remaining notes are on the crystal's structure and ground state.", "The gap of a halide in r²SCAN+rVV10 is typically 25 to 35% too narrow, by our tests."], "values": {"filled_shells": {"Rb 4p": {"electrons_per_atom": 6.0, "centre_eV": -9.46, "lower_mark_eV": -9.5, "upper_mark_eV": -9.4}, "Ga 4s": {"electrons_per_atom": 1.9, "centre_eV": -2.23, "lower_mark_eV": -4.6, "upper_mark_eV": 0.0}, "Ga 4p": {"electrons_per_atom": 0.8, "centre_eV": null, "lower_mark_eV": null, "upper_mark_eV": -1.9}, "Zr 4d": {"electrons_per_atom": 2.4, "centre_eV": null, "lower_mark_eV": null, "upper_mark_eV": -2.0}, "Cl 3p": {"electrons_per_atom": 5.4, "centre_eV": -2.45, "lower_mark_eV": -3.8, "upper_mark_eV": -1.4}}, "shares_within_0.3_eV_of_the_valence_band_top_percent": {"Ga 4s": 46, "Cl 3p": 46, "Zr 4d": 6, "the rest": 2}, "shares_within_0.3_eV_of_the_conduction_band_bottom_percent": {"Zr 4d": 77, "Cl 3p": 16, "Ga 4p": 2, "the rest": 4}, "shares_of_the_highest_filled_state_percent": {"Cl 3p": 47, "Ga 4s": 46, "Zr 4d": 5, "the rest": 2}, "shares_of_the_lowest_empty_state_percent": {"Zr 4d": 79, "Cl 3p": 13, "Ga 4p": 4, "the rest": 4}}, "structure": {"cell": {"a": 7.272, "c": 12.571}, "sites": [["Rb", "2b", 0, 0, 0], ["Ga", "2c", "1/3", "2/3", 0.25], ["Zr", "2d", "2/3", "1/3", 0.25], ["Cl", "12i", 0.0472, 0.3962, 0.6366]], "relaxed_in": "r²SCAN+rVV10", "starting_structure": "a calculated one from the Alexandria database"}, "ground_state": {"method": "r²SCAN+rVV10", "program": "our DFT code", "energy_above_hull_meV_per_atom": 72, "magnetic_order": "none"}, "notes_on_the_results": {"notes": ["Part of Ga 4p lies far down, among the s bands, which pull its lower mark down to −14.7 eV, and can pull its centre too, which comes out at −5.20 eV, so neither is given as a value.", "Part of Zr 4d lies far down, among the s bands, which pull its lower mark down to −12.6 eV, and can pull its centre too, which comes out at −4.07 eV, so neither is given as a value.", "The highest energy at which Rb 4p holds most of the states is −9.44 eV, and the next band begins 4.75 eV above that."]}, "run_times": {"this_property": ["Our DFT code, r²SCAN+rVV10 single point with density of states (18 atoms, 48 k-points, 405-point k-mesh for the density of states): 61 s on 16 vCPUs (Intel Xeon)."]}}